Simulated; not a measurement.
{"formula": "Ta2B", "space_group": "I4/mcm", "property": "electron–phonon coupling and superconductivity", "method": {"name": "An attempt at harmonic phonons and their coupling to the electrons by linear response in r²SCAN, without spin–orbit coupling", "program": "dft", "known_error": "In our tests, several metals that have been made had an imaginary phonon in PBEsol, and of the 48 that didn't, three had one in r²SCAN."}, "structure": {"cell": {"a": 5.787, "c": 4.865}, "sites": [["Ta", "8h", 0.1667, 0.6667, 0], ["B", "4a", 0, 0, 0.25]], "relaxed_in": "r²SCAN", "starting_structure": "a measured one from the Crystallography Open Database"}, "values": {"electron_phonon_coupling_lambda": null, "superconducting_temperature_K": null}, "ground_state": {"method": "r²SCAN", "program": "dft", "energy_above_hull_meV_per_atom": 33, "magnetic_order": "none"}, "notes_on_the_results": {"notes": ["No value is given. In r²SCAN it has an imaginary harmonic phonon, of 18.1i meV at Γ. The crystal may distort, or be held by its atoms' own motion, or the functional may be wrong. In that phonon, B has 95% of the atoms' mean square displacement. That displacement is 95% along c. Of the mean square motion between B and its nearest neighbours (Ta and B), 56% is along the bonds and the rest across them. The run stops at the first phonon past about 2.5i meV, so any that it hadn't reached may be more strongly imaginary. Spin–orbit coupling is left out, which may matter with Ta."]}, "run_times": {"this_property": ["r²SCAN single point, 2 runs (6 atoms): 5 s (5×5×5 k-mesh) and 7 s (1,008 k-points) on 4 vCPUs (AMD EPYC).", "r²SCAN relaxation (6 atoms, 8×8×8 k-mesh, 4 steps): 7 s on 4 vCPUs (AMD EPYC).", "r²SCAN DFPT electron–phonon coupling with its ground state, Boltzmann resistivity and Eliashberg equations, stopped early after an imaginary phonon (6 atoms, 6×6×6 k-mesh, 3×3×3 q-mesh): 53 s on 16 vCPUs (AMD EPYC).", "Together these used 15 vCPU-minutes."]}}